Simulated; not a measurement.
{"material": "amorphous SiO₂/largely crystalline HfO₂ with an oxide layer of 50% Ba and 50% Li", "family": "dipole layers between amorphous silica and largely crystalline hafnia", "design": {"dopant": "Li", "codopant": "Ba", "share": 50}, "added_cations_1e14_per_cm2": {"Ba": 3.63, "Li": 3.63}, "method": "Learned potentials made this structure. NEP89 quenched the two films, and PET-MAD relaxed them, and then, with every mass set to 25 u, melted the middle of the stack at 5000 K, held it at 3200 K for 4.5 ps, cooled it to 1400 K in 9 ps and then to 100 K, and relaxed it. r²SCAN at 500 eV (PAW, Γ point, dipole correction) then relaxed it for up to 12 steps, towards 0.12 eV/Å. Atoms tagged 0 stayed where the potentials put them, and those tagged 2 moved as one body. The undoped stacks' and crystalline oxides' values were calculated beforehand in the DFT code, with the same PAW files. A threshold shift is the vacuum step of a blank, which is the same stack with a layer of HfO₂, less this stack's.", "check_against_measurements": "This method missed its check: for six elements, differences between mean shifts were 0.32 V off, where 0.25 was allowed and predicting no change gives 0.44. That supports a large change's direction, and not its size. The other quantities are unchecked. No measured shift was compared for Ba. No measured shift was compared for Li.", "limits": "There is no silicon channel, gate metal or fixed charge, and the layer was put at the interface by hand. The potentials have no explicit long-range electrostatics. PET-MAD's energies favour large dipoles more than r²SCAN's do, so it probably exaggerates differences between layers. The slab's free faces can set its gap. The melt's height is fixed by an assumed volume for each oxide, which the added thickness mostly repeats.", "note": "This is one small glass. Its step scatters from glass to glass by 0.6 to 1.2 V, depending on the layer, so only the mean of many is a prediction. A state's shares are as the DFT code divides it among the atoms, and another division would give other shares.", "zero_of_the_shifts": "The blank only adds HfO₂ to HfO₂, which should shift nothing, yet its vacuum step lies 0.26 ± 0.05 V from that of the stack with no layer, for an unknown cause. So the zero of these shifts is unsure by about that much, and those from the blank were mostly more negative than the measured ones.", "threshold_shift_of_all_cells_V": {"mean": -1.158, "standard_error": 0.077, "cells": 126, "mean_from_the_stack_with_no_layer": -0.893}, "r2SCAN": {"vacuum_step_hafnia_less_silica_eV": -1.346, "slab_gap_eV": 3.659, "highest_filled_state_shares": {"Si": 0.05, "O": 0.94, "Hf": 0.0, "Ba": 0.01, "Li": 0.0}, "lowest_empty_state_shares": {"Si": 0.0, "O": 0.4, "Hf": 0.59, "Ba": 0.0, "Li": 0.0}, "threshold_shift_V": 0.099, "largest_force_left_eV_per_angstrom": 0.091, "dopants": {"Ba": {"effective_coordination_number": 5.25, "oxygen_bond_angstrom": 2.703, "share_of_its_oxygens_on_Si": 0.5, "share_of_its_oxygens_on_Hf": 0.65}, "Li": {"effective_coordination_number": 3.3, "oxygen_bond_angstrom": 1.971, "share_of_its_oxygens_on_Si": 0.58, "share_of_its_oxygens_on_Hf": 0.5}}, "Si_O_Si_bridges": 42, "oxygens_on_one_Si": 12, "O_O_bonds": 0}, "structure_from_the_learned_potentials": {"cell_angstrom": [10.5, 10.5, 29.0], "elements": "Si O O O O O O Si O Si O O Si O Si Si O O O O O O O Si O Si Si Si O Si O O Si O Si O O O Si Si O O O O O O Si Si O O O O O O Si Si O O O O O Si Si O O O O Si O Si O Si Hf O O Hf O O Hf Hf Hf O O Hf O O Hf O O O O O O Hf Hf O O Hf O O O O O O O O Hf O O Hf O O Hf Hf O O Hf O O O O O O Hf O Hf O O O Hf O O O Hf Hf Hf Hf O O O O O Hf Hf Ba O Ba Ba Ba Li Li O Li O O Li O O", "tags": "11101010101011101001100101010110001111101001011000011100110100110100000121111222111222112121221211121112111222122122121122212111121221212121222211111111111111", "positions_angstrom": [[8.371, 5.948, 12.304], [1.388, 0.08, 11.465], [9.502, 0.398, 10.449], [4.388, 4.452, 6.349], [9.553, 2.144, 14.768], [7.135, 4.186, 6.282], [7.269, 4.8, 12.598], [8.097, 5.47, 6.657], [5.357, 3.043, 11.841], [2.338, 1.19, 6.093], [6.213, 1.383, 10.094], [5.652, 2.505, 7.726], [5.594, 6.292, 9.328], [7.06, 6.721, 9.934], [6.377, 8.0, 13.387], [0.326, 8.301, 8.718], [1.43, 8.534, 9.841], [5.387, 7.601, 8.326], [7.51, 8.94, 7.26], [10.194, 7.949, 14.801], [6.812, 8.831, 14.702], [2.685, 3.723, 8.061], [7.8, 0.941, 7.85], [6.637, 3.327, 12.924], [9.202, 10.196, 5.704], [4.167, 9.703, 12.432], [0.176, 9.542, 6.036], [0.301, 7.064, 13.547], [9.549, 5.746, 5.956], [2.669, 10.048, 15.168], [5.631, 9.059, 12.352], [5.148, 8.707, 6.064], [6.307, 1.23, 8.498], [0.181, 9.492, 7.65], [9.216, 1.549, 13.27], [5.365, 6.834, 13.785], [4.265, 0.618, 11.684], [4.44, 6.113, 10.362], [8.569, 6.377, 9.498], [5.132, 10.328, 6.321], [9.121, 5.698, 10.877], [1.743, 5.409, 6.121], [5.978, 4.854, 8.563], [7.822, 2.228, 12.591], [0.517, 6.892, 7.928], [3.218, 0.662, 16.202], [1.522, 8.977, 11.395], [0.481, 6.482, 6.354], [0.49, 7.967, 5.568], [2.345, 2.781, 5.636], [3.814, 0.568, 5.776], [3.03, 8.666, 11.915], [1.04, 2.209, 9.856], [9.368, 7.833, 9.389], [2.765, 4.144, 6.491], [6.256, 7.944, 6.996], [7.72, 7.446, 12.555], [3.752, 10.143, 13.952], [8.501, 5.274, 8.232], [8.903, 10.494, 13.251], [6.557, 0.323, 5.658], [7.849, 10.387, 6.589], [0.29, 1.195, 10.929], [3.636, 2.204, 9.786], [1.267, 0.123, 5.464], [6.122, 3.182, 14.406], [5.297, 0.058, 7.946], [2.272, 2.344, 8.806], [1.971, 1.234, 7.677], [5.749, 4.013, 7.172], [7.004, 6.656, 6.377], [4.795, 1.87, 10.85], [10.047, 2.282, 23.101], [1.6, 1.926, 18.013], [7.329, 3.888, 19.906], [6.65, 5.73, 19.336], [9.856, 0.735, 19.666], [3.649, 4.03, 23.528], [2.206, 7.529, 22.006], [4.797, 5.778, 23.094], [0.353, 6.143, 19.341], [0.393, 6.602, 17.365], [4.628, 9.451, 17.801], [10.045, 5.781, 23.11], [6.047, 5.78, 21.509], [6.089, 0.528, 23.475], [0.271, 2.557, 19.396], [9.912, 9.715, 17.426], [8.897, 7.532, 23.536], [3.235, 5.526, 17.464], [8.9, 0.538, 23.536], [9.971, 4.343, 19.097], [8.898, 4.029, 23.531], [4.796, 9.276, 23.1], [8.386, 0.571, 18.203], [0.796, 9.274, 21.524], [4.951, 4.391, 19.318], [5.853, 2.377, 19.333], [7.302, 7.59, 19.933], [0.84, 4.032, 23.474], [7.254, 0.541, 19.9], [7.347, 6.017, 17.554], [1.09, 10.484, 15.066], [3.324, 9.278, 21.712], [4.788, 0.59, 19.691], [2.023, 0.411, 19.968], [0.723, 8.366, 16.489], [8.576, 2.282, 21.712], [0.84, 0.531, 23.474], [7.462, 7.531, 22.003], [4.251, 2.321, 17.875], [3.648, 7.529, 23.527], [10.047, 9.28, 23.111], [3.579, 5.886, 19.374], [8.575, 9.283, 21.725], [3.321, 5.779, 21.711], [3.304, 0.359, 18.307], [0.803, 2.28, 21.519], [2.072, 4.15, 19.547], [1.843, 9.332, 18.006], [0.795, 5.784, 21.523], [3.327, 2.278, 21.718], [6.09, 4.036, 23.475], [2.787, 3.583, 17.521], [3.649, 0.527, 23.531], [0.487, 9.563, 19.448], [6.954, 1.916, 17.708], [9.674, 2.134, 17.493], [1.624, 3.348, 15.901], [7.463, 0.532, 22.008], [2.084, 7.201, 19.858], [8.574, 5.782, 21.721], [6.088, 7.526, 23.47], [5.933, 9.289, 19.338], [7.46, 4.032, 22.003], [0.572, 1.697, 16.071], [4.795, 2.279, 23.107], [9.919, 7.827, 19.561], [6.049, 2.286, 21.524], [5.014, 7.165, 19.115], [0.839, 7.531, 23.484], [6.05, 9.275, 21.517], [2.211, 4.029, 22.002], [2.212, 0.528, 22.004], [5.871, 0.879, 15.5], [10.416, 2.064, 12.274], [8.968, 4.615, 16.241], [5.066, 7.327, 16.274], [3.659, 5.485, 12.539], [7.903, 1.088, 10.983], [9.168, 9.372, 11.698], [9.598, 5.913, 13.377], [8.674, 9.117, 14.434], [7.28, 9.429, 17.856], [2.579, 8.502, 15.624], [8.35, 7.886, 18.316], [0.366, 8.172, 12.247], [1.671, 6.354, 13.742]]}, "structure_after_r2SCAN": {"cell_angstrom": [10.5, 10.5, 29.0], "elements": "Si O O O O O O Si O Si O O Si O Si Si O O O O O O O Si O Si Si Si O Si O O Si O Si O O O Si Si O O O O O O Si Si O O O O O O Si Si O O O O O Si Si O O O O Si O Si O Si Hf O O Hf O O Hf Hf Hf O O Hf O O Hf O O O O O O Hf Hf O O Hf O O O O O O O O Hf O O Hf O O Hf Hf O O Hf O O O O O O Hf O Hf O O O Hf O O O Hf Hf Hf Hf O O O O O Hf Hf Ba O Ba Ba Ba Li Li O Li O O Li O O", "tags": "11101010101011101001100101010110001111101001011000011100110100110100000121111222111222112121221211121112111222122122121122212111121221212121222211111111111111", "positions_angstrom": [[8.449, 5.964, 12.29], [1.428, 0.098, 11.455], [9.516, 0.426, 10.507], [4.388, 4.452, 6.349], [9.867, 2.299, 14.761], [7.135, 4.186, 6.282], [7.348, 4.813, 12.595], [8.097, 5.47, 6.657], [5.448, 3.057, 11.817], [2.338, 1.19, 6.093], [6.248, 1.405, 10.087], [5.652, 2.505, 7.726], [5.602, 6.294, 9.334], [7.073, 6.71, 9.932], [6.483, 8.027, 13.332], [0.326, 8.301, 8.718], [1.429, 8.548, 9.842], [5.387, 7.601, 8.326], [7.51, 8.94, 7.26], [10.353, 7.928, 14.875], [6.96, 8.867, 14.628], [2.685, 3.723, 8.061], [7.8, 0.941, 7.85], [6.696, 3.355, 12.938], [9.202, 10.196, 5.704], [4.274, 9.702, 12.384], [0.176, 9.542, 6.036], [0.395, 7.079, 13.566], [9.549, 5.746, 5.956], [2.944, 9.994, 15.197], [5.735, 9.056, 12.272], [5.148, 8.707, 6.064], [6.307, 1.23, 8.498], [0.181, 9.492, 7.65], [9.373, 1.638, 13.337], [5.491, 6.86, 13.77], [4.323, 0.63, 11.657], [4.466, 6.116, 10.386], [8.581, 6.379, 9.493], [5.132, 10.328, 6.321], [9.169, 5.69, 10.856], [1.743, 5.409, 6.121], [5.978, 4.854, 8.563], [7.92, 2.261, 12.701], [0.517, 6.892, 7.928], [3.584, 0.582, 16.202], [1.585, 8.995, 11.391], [0.481, 6.482, 6.354], [0.49, 7.967, 5.568], [2.345, 2.781, 5.636], [3.814, 0.568, 5.776], [3.106, 8.696, 11.872], [1.042, 2.227, 9.848], [9.372, 7.836, 9.383], [2.765, 4.144, 6.491], [6.256, 7.944, 6.996], [7.817, 7.469, 12.501], [3.932, 10.124, 13.916], [8.501, 5.274, 8.232], [9.098, 10.58, 13.434], [6.557, 0.323, 5.658], [7.849, 10.387, 6.589], [0.329, 1.21, 10.934], [3.648, 2.214, 9.79], [1.267, 0.123, 5.464], [6.09, 3.224, 14.384], [5.297, 0.058, 7.946], [2.272, 2.344, 8.806], [1.971, 1.234, 7.677], [5.749, 4.013, 7.172], [7.004, 6.656, 6.377], [4.832, 1.896, 10.838], [10.446, 2.227, 23.098], [2.014, 1.908, 17.936], [7.733, 3.846, 19.901], [7.076, 5.695, 19.318], [10.213, 0.605, 19.664], [4.048, 3.976, 23.525], [2.606, 7.474, 22.003], [5.197, 5.724, 23.091], [0.791, 5.998, 19.368], [0.788, 6.493, 17.38], [4.873, 9.333, 17.879], [10.445, 5.726, 23.106], [6.446, 5.725, 21.506], [6.488, 0.474, 23.472], [0.715, 2.365, 19.395], [10.135, 9.378, 17.584], [9.297, 7.477, 23.533], [3.641, 5.516, 17.478], [9.3, 0.483, 23.533], [10.446, 4.177, 19.087], [9.298, 3.975, 23.528], [5.195, 9.222, 23.096], [8.724, 0.459, 18.207], [1.196, 9.219, 21.521], [5.378, 4.348, 19.271], [6.248, 2.334, 19.312], [7.704, 7.557, 19.928], [1.24, 3.978, 23.471], [7.628, 0.475, 19.895], [7.772, 5.998, 17.542], [1.366, 10.47, 15.154], [3.724, 9.223, 21.709], [5.149, 0.563, 19.681], [2.328, 0.423, 19.947], [1.027, 8.266, 16.509], [8.976, 2.227, 21.709], [1.24, 0.476, 23.471], [7.862, 7.476, 21.999], [4.646, 2.274, 17.854], [4.048, 7.474, 23.524], [10.447, 9.226, 23.108], [4.001, 5.837, 19.392], [8.975, 9.228, 21.722], [3.72, 5.725, 21.708], [3.644, 0.33, 18.312], [1.203, 2.225, 21.516], [2.532, 4.12, 19.564], [2.13, 9.324, 17.974], [1.194, 5.729, 21.519], [3.727, 2.223, 21.714], [6.489, 3.981, 23.471], [3.204, 3.573, 17.51], [4.049, 0.472, 23.527], [0.827, 9.415, 19.464], [7.335, 1.842, 17.697], [10.079, 1.943, 17.464], [2.022, 3.398, 15.89], [7.863, 0.477, 22.005], [2.497, 7.156, 19.855], [8.974, 5.727, 21.718], [6.488, 7.471, 23.467], [6.26, 9.22, 19.339], [7.86, 3.978, 21.999], [0.928, 1.764, 16.003], [5.195, 2.224, 23.104], [10.328, 7.636, 19.666], [6.449, 2.231, 21.521], [5.432, 7.118, 19.135], [1.239, 7.477, 23.481], [6.449, 9.22, 21.514], [2.61, 3.974, 21.998], [2.612, 0.473, 22.0], [6.144, 0.902, 15.489], [10.498, 2.127, 12.252], [9.506, 4.733, 16.225], [5.416, 7.301, 16.298], [3.766, 5.448, 12.596], [7.988, 1.314, 10.923], [9.198, 9.469, 11.809], [9.668, 5.954, 13.377], [8.835, 9.126, 14.532], [7.531, 9.382, 17.811], [2.86, 8.44, 15.611], [8.764, 7.886, 18.296], [0.456, 8.199, 12.288], [1.747, 6.336, 13.77]]}, "run_times": ["melt and quench of 2 cells with the learned potential PET-MAD, 64 runs (158 atoms): 1,966 to 4,964 s each on 4 vCPUs (AMD EPYC, Intel Xeon).", "r²SCAN relaxation, 126 runs (158 atoms): 101 to 1,729 s each on 16 vCPUs (AMD EPYC, Intel Xeon).", "HSE06 single point, 4 runs (158 atoms): 410 to 620 s each on 16 vCPUs (AMD EPYC)."]}